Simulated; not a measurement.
{"property": "core-level binding energies and their shifts (XPS)", "surface": "bare TiN(100)", "species": "HBr (hydrogen bromide), after a reaction on the surface. It is split into Br (bonded to the surface's Ti) and H (bonded to the surface's Ti). Within the adsorbate 1 Br–H bond opened.", "structure_from": "r²SCAN+rVV10 in our DFT code relaxed it, after a search with a learned potential. That search was for the whole adsorbate and met this product on the way, so other products may lie lower, and the barrier to it wasn't calculated. In that functional it lies at -1.90 eV from the clean slab and the free adsorbate.", "series": ["Core levels of the products of the adsorption of the hydrides of Ge, As, Se and Br on bare TiN(100), changing the element", "Core levels of the products of the adsorption of the hydrogen halides on bare TiN(100), changing the halogen", "Core levels of the products of the adsorption of HBr on the bare (100) faces of cubic nitrides and carbides, changing the compound", "Core levels of the products of the adsorption of HBr on the metals, nitrides and oxides that meet in selective deposition, changing the surface"], "slab": "The slab was cut from the bulk crystal, with 4 atomic layers. The lowest 2 are held at the bulk's places. Here its cell has 52 Ti, 52 N, Br and H in all, on 1.16 nm², which makes 0.86 of the added species per nm².", "definition": "A binding energy is the energy that takes one electron out of that atom's core shell, with the other electrons relaxed and the nuclei held, as in the main line of an X-ray photoelectron spectrum (XPS). It counts from the Fermi level. For a shift from a gas, the clean face's work function is added. A shift is this line less the other, so that a positive one is a higher binding energy. Its initial-state part is the change in the depth of the shell's Kohn–Sham level without a hole, and its final-state part is the rest, which is negative where the hole is better screened. Satellites, multiplets and vibrations are left out.", "method": "Plane-wave PAW DFT in VASP 6.6.1, in r²SCAN, RPBE and PBEsol, all on that one structure, with a cutoff of 450 eV, real-space projectors, Gaussian smearing of 0.15 eV, a Γ-centred 3×3 mesh, and the Coulomb kernel cut off across the vacuum. The PAW files are Ti_sv, N_GW, Br_GW and H. Each energy is the difference of two self-consistent total energies, with and without the hole (ΔSCF). The hole is spherical and has no spin, and the rest of the core is frozen. The runs have no spin. The electron goes to the Fermi level. Our own classical correction, for a charge and its mirror image with the calculated dipole, takes out the repulsion of the hole's periodic images. Charges are Bader's, from critic2, and count the hole's own. They're only a rough guide to a shift, since a hole makes its atom's basin swell, and the border between two atoms of one element moves easily. So a species' gain of Bader electrons overstates what the hole draws from the slab, most of all where its atom is bonded to the surface. A bond here is a distance within about 0.4 Å of the sum of two covalent radii.", "scale": "The calculation gives only differences, so each functional is made to match one measured line of each element, which no shift depends on: Br 3d5/2 at 77.36 eV in HBr gas (as given by Beach, 1985); Ti 2p3/2 at 453.8 eV from the Fermi level in titanium (as given by the X-Ray Data Booklet); N 1s at 405.52 eV in NH3 gas (as given by Jana and Herbert, 2023).", "known_errors": "Our lab check was on faces of metals, clean and with atoms or small molecules. r²SCAN missed 19 measured shifts of the substrate's own top atoms by 0.07 eV on average, or 20% of their mean size (RPBE by 0.06 eV and PBEsol by 0.06 eV), and by 0.1 at most, and had the right sign in 15 of the 15 of 0.2 eV or more. It missed 34 binding energies by 0.20 eV on average, or 0.05% (RPBE by 0.26 eV and PBEsol by 0.27 eV), and by 0.7 at most. In a change of those from one species or surface to another it missed by 0.29 eV, or 23% of the changes' mean size. That met our own marks. It had no case like this one, with such a species on this sort of substrate, so these values' errors may be larger. The scale of Ti is set in a metallic crystal, and carries over to other materials less well. On such scales r²SCAN's binding energies of gases were off from measurements by -0.1 to +0.1 eV for Sn, -1.2 to -0.3 eV for Ti, -1.1 to -0.3 eV for Cr, +0.3 to +0.4 eV for Fe and +0.2 to +0.9 eV for Co (at most 0.3%), and no other element was tested. A distance between such a line and another element's has that error too, and shifts between like compounds should be surer. On the molecules by which we chose the PAW files, r²SCAN's shifts differed on average from those of all-electron PySCF, whose whole core relaxes, by 0.08 eV for Br (3%; 4 molecules; 0.01 eV in the final-state part alone), 0.09 eV for Ti (3%; 3 molecules; 0.10 eV in the final-state part alone) and 0.04 eV for N (1%; 8 molecules; 0.02 eV in the final-state part alone). In tests on Al, Cu or Ru, a line moved by 0.02 eV on average and 0.07 at most with the holes twice as far apart, at the same coverage (6 holes, in PBEsol); by 0.01 eV on average and 0.02 at most with a finer k-mesh (6 holes, in PBEsol); by 0.04 eV on average and 0.14 at most with a cutoff of 600 eV and exact projectors (6 holes, in r²SCAN). At the top of a tall species the holes' distance moved one by 0.11 eV. No thicker slab of a metal was tested. No shift of a surface species from a free molecule was checked against measurements, and such a one also has the error of the face's vacuum level. The lines are for this coverage, and include the field of the species in the other cells. In three PBEsol tests outside metals, a quarter of the coverage moved a line by 0.14 to 0.37 eV, or 14 to 27% of the species' change to the vacuum level. A line also depends on its structure: bonds 0.02 Å shorter moved one molecule's Hf 4f by 0.22 eV.", "substrate": {"about": "Its own lines are of a hole in a supercell of 128 atoms of the bulk crystal, at the slab's calculated lattice. The scales' crystals have lattices of their own, so even a pure metal's line can differ a little from the one that sets its scale.", "binding_energy_eV": {"Ti 2p3/2": {"r²SCAN": 454.73, "RPBE": 454.75, "PBEsol": 454.76}, "N 1s": {"r²SCAN": 397.22, "RPBE": 397.22, "PBEsol": 397.43}}, "clean_face's_work_function_eV": {"r²SCAN": 2.71, "RPBE": 2.63, "PBEsol": 2.91}, "work_function_with_the_species_in_r²SCAN_eV": 4.2}, "lines": [{"line": "Br 3d5/2", "atom": "Br1", "which_is": "Br, bonded to Ti of the surface", "atoms_like_it_with_itself": 1, "bond_lengths_ang": {"surface Ti": [2.52]}, "height_over_the_clean_face's_outermost_heavy_atom_ang": 2.6, "binding_energy_eV": {"r²SCAN": 68.43, "RPBE": 68.46, "PBEsol": 68.38}, "shifts": [{"from": "free HBr's Br bonded to H", "eV": {"r²SCAN": -6.22, "RPBE": -6.27, "PBEsol": -6.07}, "initial-state_part_in_r²SCAN_eV": -2.98, "final-state_part_in_r²SCAN_eV": -3.24}], "in_r²SCAN": {"bader_charge_without_and_with_the_hole_e": [-0.68, 0.0], "species'_gain_of_bader_electrons_with_the_hole": 0.33, "correction_for_the_hole's_images_already_included_eV": -0.09}}, {"line": "Ti 2p3/2", "atom": "Ti2", "which_is": "surface Ti bonded to 5 N, and to Br of the species", "atoms_like_it_with_itself": 1, "bond_lengths_ang": {"N": [2.13, 2.13, 2.13, 2.14, 2.17], "species Br": [2.52]}, "height_over_the_clean_face's_outermost_heavy_atom_ang": 0.0, "binding_energy_eV": {"r²SCAN": 455.19, "RPBE": 455.14, "PBEsol": 455.13}, "shifts": [{"from": "the substrate's own line", "eV": {"r²SCAN": 0.47, "RPBE": 0.38, "PBEsol": 0.38}, "initial-state_part_in_r²SCAN_eV": 0.57, "final-state_part_in_r²SCAN_eV": -0.1}], "in_r²SCAN": {"bader_charge_without_and_with_the_hole_e": [1.9, 1.52], "correction_for_the_hole's_images_already_included_eV": 0.0}}, {"line": "Ti 2p3/2", "atom": "Ti3", "which_is": "surface Ti bonded to H and 5 N", "atoms_like_it_with_itself": 1, "bond_lengths_ang": {"H": [1.75], "N": [2.12, 2.12, 2.13, 2.13, 2.23]}, "height_over_the_clean_face's_outermost_heavy_atom_ang": 0.1, "binding_energy_eV": {"r²SCAN": 455.01, "RPBE": 454.94, "PBEsol": 454.88}, "shifts": [{"from": "the substrate's own line", "eV": {"r²SCAN": 0.29, "RPBE": 0.19, "PBEsol": 0.13}, "initial-state_part_in_r²SCAN_eV": 0.21, "final-state_part_in_r²SCAN_eV": 0.08}], "in_r²SCAN": {"bader_charge_without_and_with_the_hole_e": [1.89, 1.5], "correction_for_the_hole's_images_already_included_eV": 0.0}}], "agreement_of_the_functionals": {"shifts_whose_sign_they_agree_on": 3, "shifts_whose_sign_they_disagree_on": 0, "their_mean_span": "0.15 eV, or 6% of the shifts' mean size"}, "clean_face's_top_atoms'_binding_energies_in_r²SCAN_eV": ["Ti bonded to 5 N, 0.2 Å deep: 454.80", "Ti bonded to 6 N, 2.2 Å deep: 454.55"], "structure": {"about": "In Å, with z along the outward normal. The atoms with lines are numbered, and the rest of the species and the slab's nearest atoms follow.", "cell_ang": [[10.77, 0.0, 0.0], [0.0, 10.77, 0.0], [0.0, 0.0, 19.0]], "atoms": ["Br1 0.00 0.00 0.00", "Ti2 0.01 -0.02 -2.52", "Ti3 4.98 -3.33 -2.49", "H 4.98 -3.34 -0.75", "N 4.56 -1.25 -2.60", "N 2.90 -3.75 -2.60", "N 5.40 -5.41 -2.60", "N 7.06 -2.91 -2.60", "N -2.08 -0.44 -2.62", "N 0.43 -2.10 -2.62", "N 2.10 0.40 -2.62", "N -0.41 2.07 -2.62", "N 0.01 -0.02 -4.69", "N 4.98 -3.33 -4.72", "Ti -1.64 -2.50 -2.72", "Ti 2.49 -1.67 -2.71", "Ti 1.66 2.46 -2.71", "Ti 3.32 -5.82 -2.71", "Ti 6.63 -0.85 -2.72", "Ti -2.47 1.63 -2.71", "Ti 7.46 -4.98 -2.71", "Ti 0.43 -2.07 -4.73", "Ti 2.06 0.39 -4.73", "Ti -2.04 -0.43 -4.73", "Ti -0.40 2.03 -4.73", "Ti 2.94 -3.74 -4.73", "Ti 4.56 -1.29 -4.73"]}, "run_times": ["the ground state of a slab in VASP, in PBEsol and then RPBE and then r²SCAN (106 atoms): 2,412 s on 16 vCPUs (Intel Xeon).", "a core hole of a slab in VASP, in PBEsol and then RPBE and then r²SCAN, 3 runs (106 atoms): 2,914 to 3,872 s each on 16 vCPUs (AMD EPYC)."]}